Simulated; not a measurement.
{"formula": "Rb2Mn3S4", "space_group": "Ibam", "property": "phonon spectrum", "method": {"name": "harmonic phonons by finite displacements in r²SCAN+rVV10", "program": "The DFT code for the forces and phonopy 4.13 for the interpolation, with our own scripts for the force constants and sums", "known_error": "In our tests of r²SCAN on magnetic insulators, mostly with a U, the highest optical frequency at Γ, without any longitudinal shift, was typically 1% from the measured one and at worst 35% (17 crystals), and the entropy, which lacks the spins' part, up to 22% too low (4)."}, "notes": ["The force constants are from frozen waves at 5 distinct wavevectors, on a superlattice that is at least 11 Å across.", "The LO–TO splitting is from Born charges and ε∞ found by perturbation theory with PBEsol+U, on the crystal as relaxed in PBEsol+U, with a U of 3.9 eV on Mn, so the longitudinal modes and the highest frequency are less sure than the rest.", "The optical frequencies at Γ are without the shift of the longitudinal modes.", "The sums over the modes are given whether or not the crystal survives to each temperature, and leave out anharmonicity, thermal expansion and the spins' part.", "An instability between the calculated wavevectors could be missed, as could a weak one to a uniform strain.", "The Debye temperature is that of a Debye spectrum with the same mean frequency, and can lie far from the usual one, which rests on the sound waves.", "The dispersion's lines are in the reciprocal axes of the conventional cell, and run from Γ up to the wave that doubles the primitive cell. A point with * is interpolated, which is least sure for the lowest branches, and can make a real mode imaginary. At ζ = 0 the longitudinal modes have their shift for that direction.", "Wavevectors q are in the reciprocal axes of the conventional cell.", "The remaining notes are on the crystal's structure and ground state.", "Without a U, the gap in r²SCAN+rVV10 of a compound with moments on an open d shell can be several times too narrow.", "r²SCAN+rVV10 can choose the wrong magnetic order, or give one to a crystal that really has none."], "caution": "The crystal's structure or ground state is in some doubt; see the notes after the results.", "structure": {"cell": {"a": 5.724, "b": 11.17, "c": 13.526}, "sites": [["Rb", "8j", 0.2331, 0.3797, 0], ["Mn", "4a", 0, 0, 0.25], ["Mn", "8g", 0, 0.2626, 0.25], ["S", "16k", 0.2268, 0.1325, 0.1485]], "relaxed_in": "r²SCAN+rVV10", "starting_structure": "a calculated one from the Materials Project"}, "values": {"has_imaginary_modes": false, "highest_frequency_cm-1": 347, "optical_frequencies_at_gamma_cm-1": [62, 65, 67, 67, 68, 68, 70, 72, 75, 80, 81, 84, 98, 99, 101, 103, 107, 111, 115, 115, 117, 126, 129, 150, 157, 173, 182, 204, 217, 225, 227, 228, 228, 238, 240, 284, 284, 285, 286, 290, 290, 292, 294, 294, 310, 311, 313, 314, 317, 321, 331], "highest_longitudinal_frequency_at_gamma_cm-1": 347, "frequencies_at_zone_boundary_cm-1": {"q = (0, 1/2, 1/2)": [39, 39, 44, 44, 66, 66, 70, 70, 74, 74, 77, 77, 80, 80, 83, 83, 100, 100, 102, 102, 110, 110, 117, 117, 124, 124, 156, 156, 178, 178, 212, 212, 226, 226, 228, 228, 239, 239, 284, 284, 287, 287, 290, 290, 293, 293, 309, 309, 311, 311, 317, 317, 335, 335], "q = (0, 0, 1)": [42, 47, 53, 57, 58, 58, 67, 73, 74, 79, 79, 81, 81, 82, 85, 90, 91, 92, 97, 104, 107, 114, 118, 118, 126, 127, 150, 151, 177, 179, 208, 217, 226, 226, 227, 231, 237, 240, 285, 286, 288, 288, 288, 289, 292, 293, 293, 305, 307, 318, 319, 320, 327, 344], "q = (1/2, 1/2, 0)": [50, 59, 59, 59, 62, 63, 68, 69, 72, 74, 75, 77, 83, 86, 91, 91, 101, 102, 106, 109, 113, 117, 118, 119, 131, 131, 132, 133, 161, 163, 226, 227, 228, 229, 230, 232, 241, 242, 281, 283, 285, 286, 291, 295, 296, 297, 302, 305, 309, 312, 314, 318, 320, 327], "q = (1/2, 0, 1/2)": [56, 56, 59, 59, 65, 65, 72, 72, 75, 75, 78, 78, 84, 84, 89, 89, 94, 94, 102, 102, 111, 111, 125, 125, 126, 126, 143, 143, 160, 160, 227, 227, 229, 229, 229, 229, 243, 243, 282, 282, 285, 285, 292, 292, 297, 297, 303, 303, 309, 309, 316, 316, 325, 325]}, "dispersion_cm-1": {"(ζ, 0, 0)": {"ζ = 0": [0, 0, 0, 63, 65, 67, 67, 68, 68, 70, 75, 80, 80, 81, 84, 99, 99, 101, 103, 107, 111, 115, 115, 117, 126, 130, 150, 157, 173, 182, 204, 217, 225, 227, 227, 228, 240, 244, 284, 284, 285, 286, 290, 292, 294, 294, 310, 311, 313, 314, 316, 321, 331, 341], "ζ = 1/2*": [56, 57, 59, 61, 65, 66, 69, 71, 74, 74, 76, 81, 82, 86, 88, 91, 91, 96, 97, 105, 110, 114, 124, 126, 126, 127, 141, 144, 158, 161, 226, 227, 228, 229, 229, 230, 243, 244, 281, 284, 284, 288, 290, 294, 296, 297, 301, 305, 308, 309, 316, 318, 321, 328], "ζ = 1": [42, 47, 53, 57, 58, 58, 67, 73, 74, 79, 79, 81, 81, 82, 85, 90, 91, 92, 97, 104, 107, 114, 118, 118, 126, 127, 150, 151, 177, 179, 208, 217, 226, 226, 227, 231, 237, 240, 285, 286, 288, 288, 288, 289, 292, 293, 293, 305, 307, 318, 319, 320, 327, 344]}, "(0, ζ, 0)": {"ζ = 0": [0, 0, 0, 62, 65, 67, 67, 68, 68, 70, 72, 75, 80, 84, 88, 98, 99, 101, 103, 107, 111, 115, 115, 117, 126, 129, 150, 157, 173, 182, 204, 224, 225, 227, 227, 228, 238, 240, 284, 284, 285, 286, 290, 292, 294, 294, 310, 311, 313, 314, 317, 321, 331, 340], "ζ = 1/2*": [33, 35, 55, 57, 58, 59, 62, 72, 72, 75, 77, 78, 79, 83, 88, 91, 95, 96, 98, 106, 109, 111, 117, 118, 123, 125, 155, 157, 176, 179, 211, 214, 225, 226, 227, 231, 238, 239, 283, 287, 287, 288, 288, 292, 292, 294, 304, 309, 311, 315, 318, 320, 333, 337], "ζ = 1": [42, 47, 53, 57, 58, 58, 67, 73, 74, 79, 79, 81, 81, 82, 85, 90, 91, 92, 97, 104, 107, 114, 118, 118, 126, 127, 150, 151, 177, 179, 208, 217, 226, 226, 227, 231, 237, 240, 285, 286, 288, 288, 288, 289, 292, 293, 293, 305, 307, 318, 319, 320, 327, 344]}, "(0, 0, ζ)": {"ζ = 0": [0, 0, 0, 62, 65, 67, 67, 68, 68, 70, 72, 76, 80, 81, 84, 98, 99, 101, 107, 111, 115, 115, 116, 126, 126, 129, 150, 157, 173, 182, 204, 217, 225, 227, 227, 228, 238, 240, 284, 284, 285, 286, 290, 290, 293, 294, 294, 310, 311, 313, 314, 317, 331, 347], "ζ = 1/2*": [25, 26, 46, 58, 62, 63, 65, 66, 69, 74, 77, 77, 80, 81, 86, 95, 95, 98, 105, 109, 115, 115, 116, 118, 127, 128, 150, 154, 175, 180, 206, 217, 225, 227, 227, 229, 237, 240, 285, 286, 286, 286, 289, 290, 292, 293, 294, 307, 309, 317, 317, 317, 329, 346], "ζ = 1": [42, 47, 53, 57, 58, 58, 67, 73, 74, 79, 79, 81, 81, 82, 85, 90, 91, 92, 97, 104, 107, 114, 118, 118, 126, 127, 150, 151, 177, 179, 208, 217, 226, 226, 227, 231, 237, 240, 285, 286, 288, 288, 288, 289, 292, 293, 293, 305, 307, 318, 319, 320, 327, 344]}}, "density_of_states": {"bin_width_cm-1": 20, "percent_of_modes": [0, 1, 6, 15, 11, 11, 4, 4, 3, 0, 2, 10, 3, 0, 15, 11, 3, 0]}, "mean_frequency_cm-1": 176, "mean_frequency_by_element_cm-1": {"Rb": 74, "Mn": 177, "S": 227}, "debye_temperature_of_the_mean_frequency_K": 338, "widest_gap_cm-1": 36, "branch_groups": [{"branches": 30, "range_cm-1": [0, 182], "kinetic_energy_percent": {"Rb": 40, "Mn": 36, "S": 24}}, {"branches": 8, "range_cm-1": [204, 245], "kinetic_energy_percent": {"S": 60, "Mn": 39}}, {"branches": 16, "range_cm-1": [281, 347], "kinetic_energy_percent": {"S": 74, "Mn": 26}}], "zero_point_energy_meV_per_atom": 32.8, "vibrational_free_energy_meV_per_atom": {"50 K": 32, "100 K": 28, "200 K": 7, "298 K": -23, "600 K": -160, "1000 K": -401}, "vibrational_entropy_J_per_K_mol_atoms": {"50 K": 4.7, "100 K": 12.7, "200 K": 25.5, "298 K": 34.4, "600 K": 51.2, "1000 K": 63.8}, "isochoric_heat_capacity_J_per_K_mol_atoms": {"50 K": 8.2, "100 K": 15.2, "200 K": 21.3, "298 K": 23.1, "600 K": 24.5, "1000 K": 24.8}, "isochoric_specific_heat_at_298_K_J_per_g_K": 0.449, "mean_on_site_force_constant_N_per_m": {"Rb": 30, "Mn": 127, "S": 112}, "rms_displacement_along_one_axis_at_298_K_Å": {"Rb": 0.139, "Mn": 0.11, "S": 0.113}, "rms_displacement_along_one_axis_at_0_K_Å": {"Rb": 0.053, "Mn": 0.049, "S": 0.055}, "rms_displacement_by_axis_at_298_K_Å": {"Rb": {"a": 0.145, "b": 0.136, "c": 0.136}, "Mn": {"a": 0.106, "b": 0.108, "c": 0.115}, "S": {"a": 0.112, "b": 0.112, "c": 0.113}}}, "ground_state": {"method": "r²SCAN+rVV10", "program": "dft", "energy_above_hull_meV_per_atom": 0, "magnetic_order": "antiferromagnetic"}, "notes_on_the_results": {"notes": ["The zone's boundary is listed only where a wave doubles the cell. The softest mode there has 46% of its kinetic energy on Rb, 28% on Mn and 26% on S. Rb moves furthest.", "The forces are those of its calculated antiferromagnetic order at 0 K.", "The remaining notes are on the crystal's structure and ground state.", "Only estimates put some other structures of this formula higher, so one may still be lower. They rest partly on a stored DFT result in the DFT code's r²SCAN, shifted by a fit to the scale of the DFT code's r²SCAN+rVV10, and partly on a structure that a learned potential relaxed, and DFT didn't."]}, "run_times": {"this_property": ["r²SCAN+rVV10 single point, 68 runs (spin-polarised): from 22 s (18 atoms, 64 k-points) to 2.6 min (36 atoms, 32 k-points) on 16 vCPUs, summing to 68 min.", "PBEsol+U single point (18 atoms, 24 k-points, spin-polarised): 20 s on 4 vCPUs (AMD EPYC).", "PBEsol+U single point (18 atoms, 135 k-points, spin-polarised): 20 s on 16 vCPUs (AMD EPYC).", "PBEsol+U relaxation (18 atoms, 24 k-points, spin-polarised, 5 steps): 14 s on 16 vCPUs (AMD EPYC).", "PBEsol+U single point with band energies, 2 runs (18 atoms, 135 k-points, spin-polarised): 31 s (bands at 19 k-points) and 48 s (bands at 59 k-points) on 16 vCPUs (AMD EPYC).", "PBEsol+U DFPT permittivity and Born charges with their ground state (18 atoms, 45 k-points, further k-points of its own for the field's response, spin-polarised): 63 s on 16 vCPUs (AMD EPYC).", "phonopy, phonon spectrum and thermal properties from given force constants (18 atoms): 4 s on 4 vCPUs (AMD EPYC).", "phonopy, phonon density of states from given force constants (18 atoms): 3 s on 4 vCPUs (AMD EPYC).", "phonopy, phonon dispersion from given force constants (18 atoms): 2 s on 4 vCPUs (AMD EPYC).", "Together these used 19 vCPU-hours."]}}